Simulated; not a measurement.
{"formula": "Ca2Rh4InGe3", "space_group": "P-4m2", "property": "plasma frequency and Fermi velocity", "method": {"name": "r²SCAN", "program": "The DFT code and BoltzTraP2 26.3.1", "known_error": "In our tests on 28 metals, its plasma frequencies missed the measured ones by 13% in the median and were mostly too high, most of all in the magnets Fe and FeSn, at 1.7 and 2.6 times the measured."}, "notes": ["BoltzTraP2 interpolated the bands from 276 irreducible k-points. The sums over the Fermi surface are at 300 K, without spin–orbit coupling. The plasma frequency is Drude's, unscreened. All electrons are taken to have one mean free path λ, which isn't calculated. Correlations that make electrons heavier are left out."], "structure": {"cell": {"a": 4.216, "c": 10.43}, "sites": [["Ca", "2g", 0, 0.5, 0.2418], ["Rh", "1a", 0, 0, 0], ["Rh", "1b", 0.5, 0.5, 0], ["Rh", "2g", 0, 0.5, 0.6463], ["In", "1c", 0.5, 0.5, 0.5], ["Ge", "1d", 0, 0, 0.5], ["Ge", "2g", 0, 0.5, 0.8785]], "relaxed_in": "r²SCAN", "starting_structure": "a calculated one from the Alexandria database"}, "values": {"plasma_frequency_eV": 3.85, "rms_fermi_velocity_1e5_m_per_s": 4.96, "resistivity_times_mean_free_path_1e-16_ohm_m2": 17.8, "lowest_plasma_frequency_eV": 3.27, "highest_plasma_frequency_eV": 4.11, "resistivity_times_mean_free_path_along_best_axis_1e-16_ohm_m2": 15.1, "resistivity_times_mean_free_path_along_worst_axis_1e-16_ohm_m2": 27.3}, "ground_state": {"method": "r²SCAN", "program": "dft", "energy_above_hull_meV_per_atom": 52, "magnetic_order": "none"}, "notes_on_the_results": {"notes": ["The plasma frequency is 4.11 eV in the ab plane and 3.27 along c, with a root mean square of 3.85. On their own k-mesh, these sums have 0.43 states per eV and atom at the Fermi level.", "The resistivity times λ is 15.1 × 10⁻¹⁶ Ω m² in the ab plane and 27.3 along c, with a harmonic mean of 17.8."]}, "run_times": {"this_property": ["r²SCAN single point with band energies (10 atoms, 256 k-points, bands at 50 k-points): 25 s on 4 vCPUs (AMD EPYC).", "r²SCAN single point with band energies, 4 runs (10 atoms, 256 k-points): from 13 s (bands at 126 k-points) to 36 s (bands at 320 k-points) on 16 vCPUs (AMD EPYC), summing to 97 s.", "BoltzTraP2, band interpolation and Boltzmann transport, 3 runs (10 atoms, 9 bands): from 6 s (50 irreducible k-points) to 7 s (126 irreducible k-points) on 4 vCPUs (AMD EPYC), summing to 19 s.", "Together these used 29 vCPU-minutes."]}}